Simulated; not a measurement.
{"formula": "NiPdF6", "space_group": "Fm-3m", "property": "band gap", "method": {"name": "HSE06, without phonons or spin–orbit coupling", "program": "dft", "known_error": "In our tests on 44 magnetic insulators of 3d metals, HSE06 missed the measured gap, mostly an edge of absorption, by 0.7 eV on average, and was usually too wide."}, "notes": ["Whether the gap is direct is judged in the zone of the magnetic cell, which is twice as large as the crystal's primitive cell and folds its bands.", "Excitations within a partly filled d shell can absorb light far below this gap.", "The remaining notes are on the crystal's structure and ground state.", "r²SCAN+U can choose the wrong magnetic order, or give one to a crystal that really has none."], "caution": "The crystal's structure or ground state is in some doubt; see the notes after the results.", "values": {"band_gap_eV": 2.9, "gap_type": "direct", "least_direct_gap_eV": 2.9, "sizes_of_the_largest_moments_within_atomic_spheres_μB": {"Ni": 1.71}}, "structure": {"cell": {"a": 7.767}, "sites": [["Ni", "4a", 0, 0, 0], ["Pd", "4b", 0.5, 0.5, 0.5], ["F", "24e", 0.2537, 0, 0]], "relaxed_in": "r²SCAN+U (U = 2.4 eV on Ni)", "starting_structure": "a calculated one from the Alexandria database"}, "ground_state": {"method": "r²SCAN+U", "program": "dft", "energy_above_hull_meV_per_atom": 91, "band_gap_eV": 1.66, "magnetic_order": "antiferromagnetic"}, "notes_on_the_results": {"notes": ["The remaining notes are on the crystal's structure and ground state.", "The crystal lies 91 meV per atom above another structure of this formula, one built by analogy with a form of NiPtF₆, in space group R-3."]}, "run_times": {"this_property": ["HSE06 single point with band energies (16 atoms, 32 k-points, bands at 1 k-point, spin-polarised): 28 s on 16 vCPUs (AMD EPYC)."]}}